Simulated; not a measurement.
{"property": "the formation energy and dipole of a step, from a vicinal face", "crystal": "bcc Mo", "terrace": "(110)", "step": "the step along [1-11]", "vicinal_face": "(3 2 -1)", "PBEsol_sizes_ang": {"terraces' width": 6.39, "step's period": 2.71, "step's height": 2.21}, "series": ["The step along [1-11] on Mo(110), by the terraces' width", "The step along [1-11] between (110) terraces, on the (3 2 -1) faces of bcc crystals, by the crystal"], "method": "Plane-wave PAW DFT in VASP 6.6.1, in r²SCAN+rVV10, PBEsol, RPBE and LDA, with the dataset Mo_pv (made for PBE), a cutoff of 400 eV and 0.3 eV of first-order Methfessel–Paxton smearing, from which the energies are extrapolated to none. In rVV10, b is 11.95. PBEsol relaxed the atoms, keeping their symmetry, until no force passed 0.008 eV/Å, with rough real-space projectors and 42 k-points in the whole zone. Each method's energy is a single point on that structure, stretched to the method's own bulk lattice, on 208 k-points in PBEsol and as dense a mesh in the others. Each slab's energy includes a small correction for the truncation of its Ewald sum. The runs have no spin. There is no spin–orbit, zero-point or thermal term. No reconstruction was tried, though some real faces and edges have one.", "definitions": "A vicinal face is a regular staircase of terraces and steps, each one layer high. The step's energy is the face's energy less that of its terraces, for each period or length of step, so it includes the steps' interaction at this spacing. The terraces' part is read from a straight line through the energies of relaxed flat slabs of 4 to 12 layers, whose single points have 1525 k-points, at as many Mo atoms for the area projected on the terrace. That fit, and the mean that gives the terrace's work function, weight the thicker slabs more. The dipole is the fall in the work function from the flat terrace's, times the face's area for each period of step and the vacuum's permittivity, and is positive with its positive end outward. Each slab was cut from the bulk crystal with a centre of inversion, so that its two faces are alike, and no atom is held. Lengths are in Å, and atoms are listed from the outermost in. Neighbours are those within 3.25 Å as cut. An atom's move and the mean change in its distances to them are from the slab as cut. Its d centre is the mean energy of its filled d states, relative to the Fermi level.", "known_errors": "This method missed our check against 13 measured step energies, some of which are free energies at high temperature. r²SCAN+rVV10's median error was 17% (PBEsol 11%, LDA 14%, RPBE 41%), within our mark of 20%, but only 61% of clearly different pairs came in the right order, where we asked for 80%. Its eight values on Cu, Ag, Pt and Pb were all within 20%, and two on TiN(100) within 31%. On Nb(110) it was five times the measured value, whose surface probably held oxygen. Its dipoles were 28% under the measured one on Cu(111), and 76% under on Pt(111). In PBEsol tests, steps' energies on Cu(111), Cu(100), Ru(0001), Mo(110) and Ir(111) stayed within ±1.5% in slabs 16 to 24 Å thick. Al's were up to 17% higher at 18 Å than at 24 Å with a denser k-mesh and wider smearing, and their dipoles were up to 3.5 times as large, or of the other sign. From 24 to 36 Å, four of Al's then stayed within ±3%, though their dipoles still moved by 10 to 28%. One on Ir(110) varied by ±9% from 18 to 30 Å, one on Pb(100) by ±10% from 18 to 24 Å, and one on Pb(111) by ±13% from 18 to 36 Å. On wide terraces of Cu and Ag, a k-mesh 1.7 times as dense each way moved them by 1 to 3%. Relaxing in each method moved those on Cu, Ru, Mo and TiN(100) by at most 0.5%. None of 13 steps found a lower structure when shaken in a cell twice as long.", "step_energy_meV_per_period": {"r²SCAN+rVV10": 479, "PBEsol": 453, "RPBE": 384, "LDA": 458}, "step_energy_meV_per_ang": {"r²SCAN+rVV10": 175.6, "PBEsol": 167.3, "RPBE": 139.7, "LDA": 170.0}, "agreement": "The methods agree on its sign, and their range is 21% of their mean.", "changes_in_PBEsol's_energy_per_period_in_numerical_checks": {"a slab about 13 Å thick in place of 18": "+20 meV (4%)", "a k-mesh about 1.25 times as coarse each way": "+1 meV (0%)", "the two flat slabs of the nearest thicknesses in place of the line through all": "-1 meV (0%)"}, "trial_with_spin": "In r²SCAN+rVV10, on the relaxation's k-mesh and begun with 1 μB on each transition-metal atom, the thinner slab kept no moment over 0.05 μB.", "vicinal_face's_surface_energy_J_per_m2": {"r²SCAN+rVV10": 3.586, "PBEsol": 3.359, "RPBE": 2.824, "LDA": 3.457}, "vicinal_face's_work_function_eV": {"r²SCAN+rVV10": 4.29, "PBEsol": 4.29, "RPBE": 4.03, "LDA": 4.49}, "step_dipole_debye_per_period": {"r²SCAN+rVV10": 0.194, "PBEsol": 0.18, "RPBE": 0.177, "LDA": 0.172}, "change_in_PBEsol's_dipole_on_the_thinner_slab": "-0.002 debye (1%)", "in_PBEsol": {"missing_neighbours_per_period_beyond_the_terraces'": 2.0, "estimate_from_the_terrace's_energy_and_square_roots_of_neighbour_counts_meV_per_period": 752, "fall_in_the_step's_energy_by_relaxation_meV_per_period": 179, "slab": {"face": "(3 2 -1)", "atoms": {"Mo": 20}, "thickness_in_the_terrace's_layers": 8.0, "cell_ang": [[2.709, 0.0, 0.0], [0.903, 6.757, 0.0], [0.0, 0.0, 27.9]], "upper_face's_atoms_that_lack_neighbours": ["Mo at 0.48 2.63 21.70; 8 neighbours; moved by +0.03 -0.03 -0.20; bonds -2.9%; d centre -2.19 eV", "Mo at 2.31 0.24 20.96; 10 neighbours; moved by +0.05 +0.00 -0.09; bonds -1.7%; d centre -2.39 eV", "Mo at 2.26 4.60 20.26; 12 neighbours; moved by +0.00 +0.01 +0.04; bonds -0.7%; d centre -2.54 eV"]}}, "terrace's_surface_energy_J_per_m2": {"r²SCAN+rVV10": 3.357, "PBEsol": 3.135, "RPBE": 2.643, "LDA": 3.23}, "terrace's_work_function_eV": {"r²SCAN+rVV10": 4.69, "PBEsol": 4.66, "RPBE": 4.38, "LDA": 4.85}, "bulk_lattices_ang": {"r²SCAN+rVV10": {"a": 3.149}, "PBEsol": {"a": 3.128}, "RPBE": {"a": 3.174}, "LDA": {"a": 3.113}}, "run_times": ["r²SCAN+rVV10 fit of a bulk lattice, in VASP (1 atoms): 108 s on 16 vCPUs (AMD EPYC).", "PBEsol fit of a bulk lattice, in VASP (1 atoms): 34 s on 16 vCPUs (AMD EPYC).", "RPBE fit of a bulk lattice, in VASP (1 atoms): 27 s on 16 vCPUs (Intel Xeon).", "LDA fit of a bulk lattice, in VASP (1 atoms): 26 s on 16 vCPUs (Intel Xeon).", "PBEsol relaxation of a slab, in VASP, 11 runs (4 to 20 atoms): 90 to 2,325 s each on 16 vCPUs (AMD EPYC).", "r²SCAN+rVV10 single point of a slab, in VASP, 11 runs (4 to 20 atoms): 275 to 3,508 s each on 16 vCPUs (AMD EPYC).", "PBEsol single point of a slab, in VASP, 12 runs (4 to 20 atoms): 87 to 1,279 s each on 16 vCPUs (AMD EPYC, Intel Xeon).", "RPBE single point of a slab, in VASP, 10 runs (4 to 20 atoms): 123 to 1,415 s each on 16 vCPUs (AMD EPYC, Intel Xeon).", "LDA single point of a slab, in VASP, 10 runs (4 to 20 atoms): 108 to 1,365 s each on 16 vCPUs (AMD EPYC, Intel Xeon)."]}